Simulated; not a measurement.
{"formula": "Ba2CaGa2P4", "space_group": "C2/m", "property": "refractive index and optical absorption", "method": {"name": "r²SCAN+rVV10 by independent particles, moved to HSE06's gap, without excitons, local fields, phonons or spin–orbit coupling", "program": "dft", "known_error": "In our tests on 54 crystals with direct gaps over 1.2 eV, it missed the refractive index measured below the gap by 3% on average, while Abbe numbers were about a quarter too high, and absorption near the edge was often only half the measured."}, "notes": ["Coordinates of k are in the reciprocal axes of the conventional cell."], "caution": "Some of these results are doubtful; see the notes after them.", "structure": {"cell": {"a": 15.546, "b": 4.024, "c": 7.554, "beta": 109.68}, "sites": [["Ba", "4i", 0.1253, 0, 0.549], ["Ca", "2a", 0, 0, 0], ["Ga", "4i", 0.3331, 0, 0.0229], ["P", "4i", 0.2109, 0, 0.1758], ["P", "4i", 0.4757, 0, 0.2511]], "relaxed_in": "r²SCAN+rVV10", "starting_structure": "a calculated one from the Alexandria database"}, "values": {"refractive_index_at_long_wavelengths": 3.08, "electronic_permittivity": 9.47, "refractive_index_at_589_nm": 3.55, "refractive_index_at_589_nm_by_polarisation": {"along b": 3.37, "at 28° from c": 3.54, "at 48° from a": 3.73}, "birefringence_at_long_wavelengths": 0.142, "birefringence_at_589_nm": 0.367, "abbe_number": null, "onset_of_direct_absorption_at_1_per_μm_eV": 0.98, "onset_above_band_gap_eV": 0.13, "onset_of_direct_absorption_at_10_per_μm_eV": 2.36, "direct_absorption_at_589_nm_per_μm": 5.5, "efficiency_of_an_ideal_solar_cell_0.5_μm_thick_by_direct_absorption_percent": 23.0}, "ground_state": {"method": "r²SCAN+rVV10", "program": "dft", "energy_above_hull_meV_per_atom": 0, "magnetic_order": "none"}, "notes_on_the_results": {"notes": ["Every transition is moved up by 0.38 eV, which makes the least direct gap 0.90 eV, as in HSE06. The band gap in HSE06 is 0.85 eV, and without phonons nothing is absorbed between the two.", "The transition across r²SCAN+rVV10's least direct gap, at the zone-boundary point k = (1, 0, 0), is weak: its Kane energy 2|p|²/m is 0.13 eV, as a mean over polarisations. The first transition at that point whose mean Kane energy is 1 eV or more lies 2.02 eV higher.", "Some polarisation reaches 1 per μm at 0.94 eV, and at 1.89 eV all of them do, a spread of 0.95 eV. The first polarisation lies along c and the last along a, 71° apart. In between, the strongest absorption falls back to 1.8 per μm, at 1.34 eV.", "Up to 8 eV, the mean ε₂, smoothed, has peaks of 0.91 at 1.1 eV and 15 at 4.5 eV.", "Light of 589 nm lies above the direct gap, so the index there is the real part of a complex one, which we haven't tested and which can change fast with the wavelength. The mean index rises by 0.3188 from 656 to 486 nm, for an Abbe number of 8.0, which doesn't count, since the crystal absorbs at or near those wavelengths.", "Sunlight (AM1.5G) offers 52.2 mA/cm² above the band gap of 0.85 eV, of which a film 500 nm thick on a mirror, with no reflection at its front, absorbs 44.2. With only the radiative loss of a perfect absorber with that gap, a film's efficiency would be 23.0%.", "The onsets share the error of HSE06's gap. In our tests on 27 semiconductors to which it gave under 1 eV, HSE06 missed the measured gap by 0.2 eV on average.", "The remaining notes are on the crystal's structure and ground state.", "In r²SCAN+rVV10, a gap as narrow as this crystal's is often half the real one, or less."]}, "run_times": {"this_property": ["HSE06 single point with band energies (9 atoms, 80 k-points, bands at 5 k-points): 23 s on 16 vCPUs (AMD EPYC).", "r²SCAN+rVV10 single point with independent-particle optics, 2 runs (9 atoms, 160 k-points): 40 s (1 k-point for the optics, 29 empty bands) and 9.6 min (57 empty bands) on 4 vCPUs (AMD EPYC).", "Together these used 47 vCPU-minutes."]}}